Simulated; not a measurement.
{"step": "CF3C(O)2CHC(CF3)O* → hfac* + O*", "abbreviations": {"hfac": "hexafluoroacetylacetonate, C5HO2F6"}, "face": "Rh(211)", "about": "Part of a network of reactions for the thermal atomic layer deposition of Rh on itself. The slab was cut from the crystal at rev-vdW-DF2's lattice (a = 3.811 Å), and is 8.4 Å thick, with its lowest 50% of atoms held. It has (111) terraces three atoms wide, between (100) steps. In rev-vdW-DF2's tests of this slab with Cl, CO and an adatom, a finer k-mesh than the energies' moved an energy of adsorption by up to 0.02 eV (1.3%), a wider cell (where the site was the same) by 0.006 eV (0.4%), and more held layers by 0.03 eV (1.7%), where the percentages are of those energies' mean size. The clean slab has no moment in rev-vdW-DF2, but r²SCAN+rVV10 has a magnetic state that is 2 meV an atom lower, which isn't used.", "method": "Plane-wave PAW DFT in our DFT code. rev-vdW-DF2 made the structures and vibrations, from starts that learned potentials proposed, and r²SCAN+rVV10, optB88-vdW and RPBE are single points on those structures. optB88-vdW is close kin to rev-vdW-DF2, so their agreement shows little, and RPBE has no dispersion, so it binds large fragments too weakly. A star marks what is adsorbed. Each fragment is alone in its cell on a clean face, where a film that grows is crowded and rough. Energies are electronic, with no zero-point energy unless they say so. The slab is Rh120, with its lowest 60 atoms held, in a cell of 1.78 nm² by 25 Å, with a dipole correction. Its k-mesh is 2×2 shifted for structures and 2×2 shifted for energies, which are extrapolated from a Gaussian smearing of 0.2 eV. Each energy had a search for lower electronic states. rev-vdW-DF2's also tested for a magnet, and the other methods have spin only where it found one. Wavenumbers are with the slab held still, so by the reduced mass the stretch of a bond to one of its atoms is too low, by up to about half where that atom is much the lighter. Reactants and products are each at their lowest found, and apart, from runs that aren't among those timed here. Atoms count as bonded within 1.22 times the sum of their covalent radii plus 0.1 Å, and hollows of different stacking aren't told apart.", "search": "The learned potential PET-MAD began 18 scans and 40 guesses with the bonds half made, and refined the lowest, which it also tried at 24 other places. Another learned potential climbed from 32 copies of the lowest tops. DFT tried 2 of the lowest paths, and a lower one may exist. Moves between sites and conformers are taken to be faster than the step. One calculator jumped between all these structures, which is the likely cause of any warning on its trajectory's energy.", "known_errors": ["Against 15 barriers of small molecules on Ru, Rh, Ir and NiAl, derived from measurements (three are those of functionals that match molecular beams, one of them RPBE), the mean absolute error was 0.41 eV (46% of the mean size) in rev-vdW-DF2, 0.50 (55%) in r²SCAN+rVV10, 0.35 (39%) in optB88-vdW and 0.16 (18%) in RPBE. On average rev-vdW-DF2 put the 7 from the gas 0.56 eV (77%) too low, the 5 splittings on the surface 0.29 eV (31%) too low and the 3 recombinations 0.28 eV (22%) too high. In rev-vdW-DF2, 29 differences between them of over 0.2 eV (0.87 on average) were 58% off, and 86% had the right sign. So rev-vdW-DF2 missed our pass mark (0.2 eV and 25%, with differences under 50% off and 85% right in sign). RPBE met it. Trends between faces are barely tested. No measured case had a halogen, a precursor or a large ligand, or was on Mo or a silicide.", "A random 162 steps were searched again on PET-MAD alone, about three times as hard and from another seed. In rev-vdW-DF2 its top was over 0.1 eV lower (about 14% of a typical barrier) in 24, and that much higher in 11. Only 10 of the lower ones were converged saddles that lead to the products, and those were at most 0.5 eV lower.", "As a test of the program alone, VASP made r²SCAN+rVV10 single points on the same structures for 1099 steps of smaller fragments without spin. Its barriers differed from our DFT code's by a mean 0.004 eV (0.6% of their mean size), and by at most 0.03."], "outcome": "The top is a saddle that was converged on DFT's forces, with a negative curvature along its mode. DFT relaxations from its two sides gave the structures before and after it. Those could stop at 0.05 eV/Å, so either may be a shelf and no true minimum.", "top_above_the_reactants_eV": {"rev-vdW-DF2": 0.41, "r²SCAN+rVV10": 0.62, "optB88-vdW": 0.33, "RPBE": 0.05, "range": "0.57 eV, 162% of their mean size (0.29 eV without RPBE)"}, "reaction_energy_eV": {"rev-vdW-DF2": -0.83, "r²SCAN+rVV10": -0.7, "optB88-vdW": -0.87, "RPBE": -1.1, "range": "0.40 eV, 46% of their mean size (0.17 eV without RPBE)", "signs": "agree"}, "rates": {"about": "By transition-state theory, at kT/h over the highest in free energy of the top and the two sides, with no tunnelling, diffusion or count of equivalent paths. Where two fragments meet, a constant is per site, and is to be multiplied by both coverages. The adsorbate's atoms vibrate harmonically on a rigid slab, with imaginary modes and those under 50 cm⁻¹ raised to that, which understates the entropy of what is loosely bound.", "°C": [200, 300, 400], "forward": {"rev-vdW-DF2_zero_point_change_to_the_top_eV": -0.02, "rev-vdW-DF2_prefactor_over_the_top_at_300_°C_per_s": "4.5e+13", "log10_rate_constant_per_s": {"rev-vdW-DF2": [9.5, 10.3, 10.8], "r²SCAN+rVV10": [7.2, 8.4, 9.3], "optB88-vdW": [10.3, 11.0, 11.4], "RPBE": [13.0, 13.1, 13.1], "range": [5.8, 4.7, 3.8], "range_without_RPBE": [3.1, 2.6, 2.1]}}, "backward": {"rev-vdW-DF2_zero_point_change_to_the_top_eV": 0.0, "rev-vdW-DF2_prefactor_over_the_top_at_300_°C_per_s": "7.6e+12", "log10_rate_constant_per_s": {"rev-vdW-DF2": [-0.4, 2.0, 3.6], "r²SCAN+rVV10": [-1.2, 1.3, 3.0], "optB88-vdW": [0.1, 2.4, 3.9], "RPBE": [0.3, 2.4, 3.9], "range": [1.5, 1.1, 0.9], "range_without_RPBE": [1.3, 1.1, 0.9]}}}, "in_rev-vdW-DF2": {"apart": {"CF3C(O)2CHC(CF3)O*": "O to 2 Rh (×3); C to 1 Rh (×2)", "O*": "O to 2 Rh", "hfac*": "O to 2 Rh (×2); C to 1 Rh (×3)"}, "along_the_path": {"before": {"eV_against_the_top_on_the_structures_mesh": -0.39, "parting_C5–O6_Å": 1.41, "bonded": "O to 1 Rh; C to 1 Rh (×2); O to 2 Rh (×2)"}, "top": {"eV_against_the_top_on_the_structures_mesh": 0.0, "parting_C5–O6_Å": 1.87, "bonded": "O to 1 Rh (×2); C to 1 Rh (×2); O to 3 Rh"}, "after": {"eV_against_the_top_on_the_structures_mesh": -0.48, "parting_C5–O6_Å": 3.07, "bonded": "O to 2 Rh; C to 1 Rh (×2); O to 3 Rh; O to 1 Rh"}}, "at_the_top": {"bonds_to_the_slab_Å": {"O1–Rh(s)": [2.06], "C2–Rh(s)": [2.21], "C3–Rh(s)": [2.11], "O6–Rh(s)": [2.01, 2.04, 2.38], "O7–Rh(s)": [2.16]}, "own_bonds_Å": {"O1–C2": 1.32, "C2–C3": 1.45, "C3–C5": 1.48, "C5–O7": 1.29, "C5–C8": 1.55, "C8–F9": 1.36, "C8–F10": 1.35, "C8–F11": 1.35, "C2–C12": 1.53, "C12–F13": 1.35, "C12–F14": 1.36, "C12–F15": 1.35}, "bader_charge_e": -1.49, "bader_charges_e": {"O1": -0.99, "C2": 0.65, "C3": -0.09, "C5": 0.92, "O6": -0.77, "O7": -1.06, "C8": 1.77, "F9": -0.61, "F10": -0.64, "F11": -0.63, "C12": 1.75, "F13": -0.61, "F14": -0.64, "F15": -0.63}, "work_function_eV": {"clean": 5.14, "with_it": 5.54}, "d_band_centre_of_the_bonded_atoms_when_clean_eV": -1.77, "largest_move_of_a_slab_atom_Å": 0.12, "wavenumbers_cm-1": "311i 45 53 56 58 62 73 106 136 163 176 221 227 276 294 340 356 386 423 453 456 468 493 509 551 569 607 648 677 715 790 815 879 1005 1041 1071 1086 1099 1124 1179 1217 1284 1333 1373 3080", "structure_Å": "O1 0.00 0.00 1.92; C2 0.14 1.30 2.07; C3 1.36 2.04 1.85; H4 1.45 3.02 2.34; C5 2.63 1.31 1.64; O6 3.51 2.46 0.46; O7 2.65 0.14 1.10; C8 3.64 1.46 2.80; F9 3.15 0.81 3.89; F10 4.84 0.91 2.51; F11 3.84 2.75 3.15; C12 -0.94 1.92 2.97; F13 -0.81 1.46 4.23; F14 -0.87 3.27 3.02; F15 -2.18 1.59 2.54; Rh(s) 0.84 -0.54 0.12; Rh(s) 0.27 2.18 0.05; Rh(s) 2.51 2.59 -1.32; Rh(s) 4.40 4.35 -0.68; Rh(s) 4.98 1.69 -0.69"}}, "notes": ["Whatever has over nine atoms other than H is in a wider cell than the rest. Each energy is taken against its own cell's clean slab."], "run_times": ["a search for a fragment's poses with the learned potential PET-MAD (135 atoms): 1,376 s on 16 vCPUs (AMD EPYC).", "a search for a step's saddles with the learned potential PET-MAD (135 atoms): 1,525 s on 16 vCPUs (Intel Xeon).", "rev-vdW-DF2 search for a saddle and its ends in our DFT code, with the learned potential PET-MAD choosing the steps (135 atoms): 3,279 s on 16 vCPUs (Intel Xeon).", "rev-vdW-DF2 relaxation of a slab in our DFT code (120 atoms): 124 s on 16 vCPUs (AMD EPYC).", "rev-vdW-DF2 single point on a slab in our DFT code, with a search for lower electronic states, 3 runs (120 to 135 atoms): 351 to 678 s each on 16 vCPUs (AMD EPYC, Intel Xeon).", "r²SCAN+rVV10 single point on a slab in our DFT code, with a search for lower electronic states, 2 runs (120 to 135 atoms): 295 to 464 s each on 16 vCPUs (AMD EPYC).", "optB88-vdW single point on a slab in our DFT code, with a search for lower electronic states, 2 runs (120 to 135 atoms): 85 to 134 s each on 16 vCPUs (AMD EPYC).", "RPBE single point on a slab in our DFT code, with a search for lower electronic states, 2 runs (120 to 135 atoms): 81 to 174 s each on 16 vCPUs (AMD EPYC, Intel Xeon).", "searches for saddles and their ends with a learned potential, and not DFT (135 atoms): 9 s on one shared H100.", "rev-vdW-DF2 force constants of an adsorbate by finite differences in our DFT code, 3 runs (135 atoms): 1,359 to 5,469 s each on 16 vCPUs (AMD EPYC, Intel Xeon)."]}